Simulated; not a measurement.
{"formula": "AcSAt", "space_group": "R-3m", "property": "refractive index and optical absorption", "method": {"name": "r²SCAN+rVV10 by independent particles, moved to HSE06's gap, without excitons, local fields, phonons or spin–orbit coupling", "program": "dft", "known_error": "In our tests on 54 crystals with direct gaps over 1.2 eV, it missed the refractive index measured below the gap by 3% on average, while Abbe numbers were about a quarter too high, and absorption near the edge was often only half the measured."}, "notes": ["Local fields would lower the index and the absorption most for light polarised perpendicular to its layers. In our tests on four layered semiconductors, that index less the one within the layers was 0.2 to 0.6 too high, so a large birefringence may be half the real one, and a small one many times too small or of the wrong sign. If p, d or f levels of At form a band edge, spin–orbit coupling mixes them, which can shrink the spread between polarisations.", "The onsets share the error of HSE06's gap. We have no test against measurement on compounds of Po or At, and in our tests on 56 of Tl, Pb or Bi, HSE06 without spin–orbit coupling missed the measured gap by 0.5 eV on average, and was usually too wide.", "The remaining notes are on the crystal's structure and ground state.", "Nearly all the compounds of At from which the hull is built are copies of like elements' compounds, so a missing competing phase is likelier than usual.", "Spin–orbit coupling, left out unless a result names it, is strong in At. In our r²SCAN tests it raised four astatides' formation energies by 0.2 eV per At atom, lowered KAtF₄'s by as much, and narrowed the astatides' gaps by up to 0.9 eV.", "The gap in r²SCAN+rVV10 is typically 20 to 30% too narrow, by our tests.", "With spin–orbit coupling a gap in r²SCAN+rVV10 is usually too narrow, so it needn't be nearer the real one than the gap without."], "caution": "Some of these results are doubtful; see the notes after them.", "structure": {"cell": {"a": 4.896, "c": 34.127}, "sites": [["Ac", "6c", 0, 0, 0.1116], ["S", "6c", 0, 0, 0.1988], ["At", "6c", 0, 0, 0.3815]], "relaxed_in": "r²SCAN+rVV10", "starting_structure": "a guess, made by putting other elements into another crystal's structure, with its cell estimated from like compounds, by learned potentials and a fit to DFT's volumes"}, "values": {"refractive_index_at_long_wavelengths": 2.21, "electronic_permittivity": 4.86, "refractive_index_at_589_nm": 2.3, "refractive_index_at_589_nm_by_polarisation": {"across c": 2.31, "along c": 2.28}, "birefringence_at_long_wavelengths": 0.021, "birefringence_at_589_nm": 0.025, "abbe_number": 18, "onset_of_direct_absorption_at_1_per_μm_eV": 4.14, "onset_above_band_gap_eV": 0.53, "onset_of_direct_absorption_at_10_per_μm_eV": 4.29, "direct_absorption_at_589_nm_per_μm": 0, "efficiency_of_an_ideal_solar_cell_0.5_μm_thick_by_direct_absorption_percent": 0.0}, "ground_state": {"method": "r²SCAN+rVV10", "program": "dft", "energy_above_hull_meV_per_atom": 19, "magnetic_order": "none"}, "notes_on_the_results": {"notes": ["Every transition is moved up by 0.46 eV, which makes the least direct gap 3.96 eV, as in HSE06. The band gap in HSE06 is 3.61 eV, and without phonons nothing is absorbed between the two.", "The transition across r²SCAN+rVV10's least direct gap, at Γ, is allowed: its Kane energy 2|p|²/m is 2.66 eV, as a mean over polarisations (0.00 across c and 8.0 along c).", "Some polarisation reaches 1 per μm at 3.99 eV, and at 4.20 eV all of them do, a spread of 0.20 eV. By axis, it is first reached at 4.20 eV across c and 3.99 eV along c.", "Up to 11 eV, the mean ε₂, smoothed by 0.1 eV, has a peak of 9.8 at 6.2 eV.", "Spin–orbit coupling, which is left out, narrows the least direct gap by 0.54 eV, and may move the onsets by as much. A solar cell's efficiency could be far from this one.", "The remaining notes are on the crystal's structure and ground state.", "The crystal lies 19 meV per atom above another structure of this formula, one built by analogy with a form of LaSI, in space group P4/nmm."]}, "run_times": {"this_property": ["HSE06 single point with band energies (6 atoms, 25 k-points, bands at 5 k-points): 17 s on 16 vCPUs (AMD EPYC).", "r²SCAN+rVV10 single point with independent-particle optics, 2 runs (6 atoms, 100 k-points): 51 s (1 k-point for the optics, 43 empty bands) and 12 min (64 empty bands, k·p interpolation between the k-points) on 4 vCPUs (Intel Xeon).", "Together these used 58 vCPU-minutes."]}}